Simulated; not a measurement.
{"formula": "SrYAuTe3", "space_group": "Cmcm", "property": "orbital make-up of the electronic states", "method": {"name": "r²SCAN+rVV10, with Löwdin's projections of the states", "program": "our DFT code", "known_error": "In our tests on 61 crystals, our DFT code and VASP agreed within 0.05 eV on a centre and 1 point on a share nine times in ten, but another choice of orbitals often changes a share by 10 to 60% of itself, and typically moves a centre by 0.1 eV, or by 0.3 for an early metal's d and 0.7 for a metal's p."}, "notes": ["Our DFT code projects the states on free atoms' orbitals, made orthogonal by Löwdin's method, and our own script averages over energy, so counts and shares are approximate.", "A shell's centre is the mean energy of the middle 80% of its filled states, over all its element's atoms, and its marks are the means around their 10% and 90% points. Its count includes its share of the bonds, so a formally empty shell has one too.", "Energies are from the valence-band top, and states are counted down to −12 eV, or −17 for Y 4d, Te 5s and Te 5p. A shell may have gaps between its marks, so its centre is a mean and needn't be a level. Weight in a distant band can pull a mark far out, and the centre too.", "The shares of the highest filled and the lowest empty state are means over any states that are degenerate with them. Those within 0.3 eV can differ, since a flatter band nearby can outweigh that state.", "The rest of the states lies in shells that aren't named, such as most elements' outer s, or in no orbital, as between the atoms. Most metals' empty p shells aren't projected on, so their neighbours' counts and shares take in part of that weight.", "The empty d shell of Sr is projected on for the shares, and not for the counts.", "The d shells of Sr and Y are wide enough to take in part of the neighbours' states, so their weight in the filled states can be too high.", "These states are calculated without spin–orbit coupling, which would split Au 5d and Te 5p.", "The remaining notes are on the crystal's structure and ground state.", "Without spin–orbit coupling, a narrow gap in r²SCAN+rVV10 of a compound of Sb, Te, Hg or Tl can be too wide as well as too narrow.", "With spin–orbit coupling a gap in r²SCAN+rVV10 is usually too narrow, so it needn't be nearer the real one than the gap without."], "structure": {"cell": {"a": 4.357, "b": 14.628, "c": 11.35}, "sites": [["Sr", "4c", 0, 0.2359, 0.25], ["Y", "4a", 0, 0, 0], ["Au", "4c", 0, 0.5333, 0.25], ["Te", "4c", 0, 0.912, 0.25], ["Te", "8f", 0, 0.3557, 0.5546]], "relaxed_in": "r²SCAN+rVV10", "starting_structure": "a calculated one from the Alexandria database"}, "values": {"filled_shells": {"Y 4d": {"electrons_per_atom": 1.9, "centre_eV": null, "lower_mark_eV": null, "upper_mark_eV": -1.3}, "Au 5d": {"electrons_per_atom": 9.8, "centre_eV": -4.41, "lower_mark_eV": -5.2, "upper_mark_eV": -2.0}, "Te 5s": {"electrons_per_atom": 1.8, "centre_eV": -11.34, "lower_mark_eV": -11.8, "upper_mark_eV": -8.9}, "Te 5p": {"electrons_per_atom": 4.8, "centre_eV": -2.77, "lower_mark_eV": -5.0, "upper_mark_eV": -1.0}}, "shares_within_0.3_eV_of_the_valence_band_top_percent": {"Te 5p": 79, "Au 5d": 13, "Sr 4d": 3, "Y 4d": 3, "the rest": 2}, "shares_within_0.3_eV_of_the_conduction_band_bottom_percent": {"Y 4d": 64, "Sr 4d": 18, "Te 5p": 7, "Au 5d": 2, "Te 5s": 1, "the rest": 8}, "shares_of_the_highest_filled_state_percent": {"Te 5p": 84, "Au 5d": 13, "Sr 4d": 2, "the rest": 1}, "shares_of_the_lowest_empty_state_percent": {"Y 4d": 63, "Sr 4d": 21, "Te 5p": 4, "Au 5d": 4, "Te 5s": 1, "the rest": 8}}, "ground_state": {"method": "r²SCAN+rVV10", "program": "our DFT code", "energy_above_hull_meV_per_atom": 13, "magnetic_order": "none"}, "notes_on_the_results": {"notes": ["Part of Y 4d lies far down, among the s bands, which pull its lower mark down to −9.4 eV, and can pull its centre too, which comes out at −3.21 eV, so neither is given as a value."]}, "run_times": {"this_property": ["Our DFT code, r²SCAN+rVV10 single point with density of states, 2 runs (12 atoms, 147 k-points, 845-point k-mesh for the density of states): 45 to 46 s each on 16 vCPUs (AMD EPYC).", "Of these, the runs added for the analysis of the shells (methods run: r²SCAN+rVV10) used 12 vCPU-minutes.", "Of these, the runs added for the analysis of the band edges (methods run: r²SCAN+rVV10) used 12 vCPU-minutes.", "A calculation may also rest on runs that weren't added for it."]}}